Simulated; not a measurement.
{"formula": "LaCr4Al8", "space_group": "I4/mmm", "property": "shifts of the vibrations at Γ with pressure", "method": {"name": "harmonic modes at Γ, from force constants by displacements in r²SCAN, in cells with 2% less and more volume, with the shape and atoms relaxed, in the same magnetic order", "program": "The DFT code, with our own scripts for the modes and their slopes", "known_error": "In our only test on a metal, Sb, the slope was nearly twice the measured one, while in 14 insulators without moments, half of 62 measured slopes, all under 10 cm⁻¹ per GPa, were met within 0.4."}, "notes": ["A Grüneisen parameter is −d ln ν/d ln V, and a slope is that times the frequency over the bulk modulus, both at zero pressure and 0 K.", "In our tests, two codes' Grüneisen parameters differed by up to 0.15 for lines above 170 cm⁻¹, and mostly by up to 0.4 for those from 90 to 150, and none under 90 was compared. For a line near 90 cm⁻¹ that pressure softens fast, they were −5.9 and −4.4.", "In our tests on 20 non-magnetic metals in r²SCAN, 1.5 times the k-points along each axis changed the highest line's Grüneisen parameter by 3% or less in 18, and by 10 and 14% in the other two.", "The k-points can move a metal's low modes far: in our tests a denser mesh raised one by half in one metal, and made a large imaginary one real in another.", "The remaining notes are on the crystal's structure and ground state.", "r²SCAN puts the magnetic metals Cr, Fe and Co too low in energy beside many of their compounds, so one that has been made can seem unstable, most of all where that element is among its competing phases.", "r²SCAN can give a metal moments that are too large, or that the real one lacks, and can choose the wrong order."], "caution": "Some of these results are doubtful; see the notes after them.", "values": {"highest_mode_slope_cm-1_per_GPa": 5.9, "highest_mode_gruneisen_parameter": 1.48, "least_gruneisen_parameter_of_modes_from_50_cm-1": 1.11, "modes": [{"frequency_cm-1": 130, "symmetry": "Eu", "allowed_in": "infrared", "gruneisen_parameter": 1.4, "slope_cm-1_per_GPa": 2.0, "kinetic_energy_and_motion": "La 63%, Cr 26%"}, {"frequency_cm-1": 132, "symmetry": "A2u", "allowed_in": "infrared", "gruneisen_parameter": 1.7, "slope_cm-1_per_GPa": 2.5, "kinetic_energy_and_motion": "La 69%, Cr 19%"}, {"frequency_cm-1": 165, "symmetry": "B1u", "allowed_in": "neither Raman nor infrared", "gruneisen_parameter": 1.2, "slope_cm-1_per_GPa": 2.2, "kinetic_energy_and_motion": "Cr 100%"}, {"frequency_cm-1": 176, "symmetry": "Eg", "allowed_in": "Raman", "gruneisen_parameter": 1.63, "slope_cm-1_per_GPa": 3.1, "kinetic_energy_and_motion": "Al 100%"}, {"frequency_cm-1": 178, "symmetry": "B2u", "allowed_in": "neither Raman nor infrared", "gruneisen_parameter": 2.14, "slope_cm-1_per_GPa": 4.1, "kinetic_energy_and_motion": "Al 92%"}, {"frequency_cm-1": 187, "symmetry": "Eu", "allowed_in": "infrared", "gruneisen_parameter": 1.37, "slope_cm-1_per_GPa": 2.8, "kinetic_energy_and_motion": "Cr 79%, Al 20%"}, {"frequency_cm-1": 190, "symmetry": "B1g", "allowed_in": "Raman", "gruneisen_parameter": 1.11, "slope_cm-1_per_GPa": 2.3, "kinetic_energy_and_motion": "Al 100%"}, {"frequency_cm-1": 190, "symmetry": "A2u", "allowed_in": "infrared", "gruneisen_parameter": 1.29, "slope_cm-1_per_GPa": 2.7, "kinetic_energy_and_motion": "Cr 70%, Al 26%"}, {"frequency_cm-1": 197, "symmetry": "Eu", "allowed_in": "infrared", "gruneisen_parameter": 1.78, "slope_cm-1_per_GPa": 3.8, "kinetic_energy_and_motion": "Al 79%, Cr 17%"}, {"frequency_cm-1": 212, "symmetry": "B1u", "allowed_in": "neither Raman nor infrared", "gruneisen_parameter": 1.47, "slope_cm-1_per_GPa": 3.4, "kinetic_energy_and_motion": "Cr 100%"}, {"frequency_cm-1": 215, "symmetry": "A1u", "allowed_in": "neither Raman nor infrared", "gruneisen_parameter": 1.6, "slope_cm-1_per_GPa": 3.7, "kinetic_energy_and_motion": "Cr 100%"}, {"frequency_cm-1": 217, "symmetry": "Eu", "allowed_in": "infrared", "gruneisen_parameter": 1.29, "slope_cm-1_per_GPa": 3.0, "kinetic_energy_and_motion": "Cr 76%, Al 23%"}, {"frequency_cm-1": 219, "symmetry": "B2u", "allowed_in": "neither Raman nor infrared", "gruneisen_parameter": 1.36, "slope_cm-1_per_GPa": 3.2, "kinetic_energy_and_motion": "Cr 67%, Al 33%"}, {"frequency_cm-1": 224, "symmetry": "A1g", "allowed_in": "Raman", "gruneisen_parameter": 1.83, "slope_cm-1_per_GPa": 4.5, "kinetic_energy_and_motion": "Al 100%"}, {"frequency_cm-1": 232, "symmetry": "A2u", "allowed_in": "infrared", "gruneisen_parameter": 1.51, "slope_cm-1_per_GPa": 3.8, "kinetic_energy_and_motion": "Al 54%, Cr 44%"}, {"frequency_cm-1": 241, "symmetry": "Eu", "allowed_in": "infrared", "gruneisen_parameter": 1.47, "slope_cm-1_per_GPa": 3.8, "kinetic_energy_and_motion": "Al 75%, Cr 19%"}, {"frequency_cm-1": 247, "symmetry": "B2g", "allowed_in": "Raman", "gruneisen_parameter": 1.54, "slope_cm-1_per_GPa": 4.1, "kinetic_energy_and_motion": "Al 100%"}, {"frequency_cm-1": 261, "symmetry": "A2g", "allowed_in": "neither Raman nor infrared", "gruneisen_parameter": 1.45, "slope_cm-1_per_GPa": 4.1, "kinetic_energy_and_motion": "Al 100%"}, {"frequency_cm-1": 287, "symmetry": "Eg", "allowed_in": "Raman", "gruneisen_parameter": 1.54, "slope_cm-1_per_GPa": 4.8, "kinetic_energy_and_motion": "Al 100%"}, {"frequency_cm-1": 310, "symmetry": "Eu", "allowed_in": "infrared", "gruneisen_parameter": 1.59, "slope_cm-1_per_GPa": 5.4, "kinetic_energy_and_motion": "Al 81%, Cr 19%"}, {"frequency_cm-1": 313, "symmetry": "B1g", "allowed_in": "Raman", "gruneisen_parameter": 1.38, "slope_cm-1_per_GPa": 4.7, "kinetic_energy_and_motion": "Al 100%"}, {"frequency_cm-1": 317, "symmetry": "B2g", "allowed_in": "Raman", "gruneisen_parameter": 1.63, "slope_cm-1_per_GPa": 5.6, "kinetic_energy_and_motion": "Al 100%"}, {"frequency_cm-1": 318, "symmetry": "B2u", "allowed_in": "neither Raman nor infrared", "gruneisen_parameter": 1.69, "slope_cm-1_per_GPa": 5.8, "kinetic_energy_and_motion": "Al 75%, Cr 25%"}, {"frequency_cm-1": 322, "symmetry": "A1g", "allowed_in": "Raman", "gruneisen_parameter": 1.38, "slope_cm-1_per_GPa": 4.8, "kinetic_energy_and_motion": "Al 100%"}, {"frequency_cm-1": 323, "symmetry": "A2u", "allowed_in": "infrared", "gruneisen_parameter": 1.62, "slope_cm-1_per_GPa": 5.7, "kinetic_energy_and_motion": "Al 70%, Cr 29%"}, {"frequency_cm-1": 330, "symmetry": "A2g", "allowed_in": "neither Raman nor infrared", "gruneisen_parameter": 1.28, "slope_cm-1_per_GPa": 4.6, "kinetic_energy_and_motion": "Al 100%"}, {"frequency_cm-1": 368, "symmetry": "Eu", "allowed_in": "infrared", "gruneisen_parameter": 1.48, "slope_cm-1_per_GPa": 5.9, "kinetic_energy_and_motion": "Al 74%, Cr 26%"}], "bulk_modulus_GPa": 92, "percent_change_of_axes_for_1_percent_of_volume": {"a": 0.31, "c": 0.38}}, "structure": {"cell": {"a": 9.152, "c": 5.23}, "sites": [["La", "2a", 0, 0, 0], ["Cr", "8f", 0.25, 0.25, 0.25], ["Al", "8i", 0.3519, 0, 0], ["Al", "8j", 0.2709, 0.5, 0]], "relaxed_in": "r²SCAN", "starting_structure": "a calculated one from the Materials Project"}, "ground_state": {"method": "r²SCAN", "program": "dft", "energy_above_hull_meV_per_atom": 9, "magnetic_order": "antiferromagnetic"}, "notes_on_the_results": {"notes": ["If it's really a metal, free electrons largely hide the infrared lines.", "A separate calculation of its harmonic spectrum, by frozen waves, found no imaginary mode at its own wavevectors."]}, "run_times": {"this_property": ["r²SCAN relaxation in a fixed cell, 5 runs (26 atoms, 192 k-points, spin-polarised): from 32 s (1 step) to 50 s (3 steps) on 16 vCPUs (AMD EPYC), summing to 3.4 min.", "r²SCAN finite-difference Γ-point phonons with their ground state, 3 runs (26 atoms, 192 k-points, spin-polarised): 18 to 31 min each on 16 vCPUs (AMD EPYC), summing to 68 min.", "Together these used 19 vCPU-hours."]}}